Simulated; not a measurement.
{"formula": "SnGeF6", "space_group": "Fm-3m", "property": "surface energy and band edges", "of": {"face": "(1 1 0)", "termination": "2 F, with SnGeF2 at 1.28 Å beneath it as cut"}, "method": {"name": "r²SCAN on a slab", "program": "dft"}, "notes": ["The cut breaks 8.1 Sn–F (2.38 Å) bonds per nm², for the two new faces together.", "The slab is bare and stoichiometric. A learned potential (PET-OMat) chose its cut and starting positions, from which r²SCAN relaxed it, with its middle held.", "The values leave out spin–orbit coupling.", "The remaining notes are on the crystal's structure and ground state.", "The gap of a halide in r²SCAN is typically 25 to 35% too narrow, by our tests."], "caution": "Some of these results are doubtful; see the notes after them.", "values": {"surface_energy_J_per_m2": null, "ionisation_energy_eV": null, "electron_affinity_eV": null}, "structure": {"cell": {"a": 8.378}, "sites": [["Sn", "4a", 0, 0, 0], ["Ge", "4b", 0.5, 0.5, 0.5], ["F", "24e", 0.2845, 0, 0]], "relaxed_in": "r²SCAN", "starting_structure": "a calculated one, made by putting other elements into a structure from the Materials Project or the Crystallography Open Database and relaxing it with the learned potential PET-OMat", "slab": {"atoms": 48, "thickness_A": 17.8, "surface_cell": {"a": 5.92, "b": 8.38, "gamma": 90.0}}}, "ground_state": {"method": "r²SCAN", "program": "dft", "energy_above_hull_meV_per_atom": 51, "magnetic_order": "none"}, "notes_on_the_results": {"notes": ["More than 3.5 Å below the face, neighbouring atoms move 1.1 Å against each other as the slab relaxes, so it may no longer be a piece of this crystal. So its figures are unreliable, and none is given as a value.", "The remaining notes are on the crystal's structure and ground state.", "The crystal lies 51 meV per atom above another structure of this formula, one from Alexandria in space group C2/c."], "on_the_method": {"known_error": "None applies, since it gives no value."}}, "run_times": {"this_property": ["The learned potential PET-OMat, first guess at the structure, which DFT may not use (8 atoms): 9 s on 4 vCPUs (AMD EPYC).", "The learned potential PET-OMat, screening and relaxations of candidate slabs, 3 runs (at most 128 atoms): from 2.5 min (1 face) to 9.6 min (7 faces) on 16 vCPUs (AMD EPYC), summing to 15 min.", "r²SCAN relaxation in a fixed cell (24 atoms, 9 k-points, cell with vacuum, 5 steps): 23 s on 4 vCPUs (AMD EPYC).", "r²SCAN relaxation in a fixed cell, 5 runs (cell with vacuum): from 19 s (32 atoms, 6 k-points, 5 steps) to 72 s (80 atoms, 6 k-points, 8 steps) on 16 vCPUs (AMD EPYC), summing to 3.4 min.", "r²SCAN single point, 6 runs: from 7 s (8 atoms, 96 k-points) to 34 s (40 atoms, 16 k-points, cell with vacuum) on 4 vCPUs (AMD EPYC), summing to 92 s.", "r²SCAN single point, 5 runs (cell with vacuum): from 10 s (48 atoms, 6 k-points) to 40 s (80 atoms, 8 k-points) on 16 vCPUs (AMD EPYC), summing to 1.7 min.", "r²SCAN single point with band energies, 3 runs (cell with vacuum): from 22 s (40 atoms, 16 k-points, bands at 17 k-points) to 75 s (80 atoms, 8 k-points, bands at 18 k-points) on 16 vCPUs (AMD EPYC), summing to 2.7 min.", "r²SCAN single point with band energies (8 atoms, 4×4×4 k-mesh, bands at 1 k-point): 5 s on 4 vCPUs (AMD EPYC).", "HSE06 single point (8 atoms, 4×4×4 k-mesh): 10 s on 16 vCPUs (AMD EPYC).", "HSE06 single point, 2 runs (cell with vacuum): 20 s (24 atoms, 9 k-points) and 72 s (48 atoms, 6 k-points) on 16 vCPUs (AMD EPYC).", "Together these used 6.7 vCPU-hours.", "These runs were for 3 cuts of its faces together."]}}